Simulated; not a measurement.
{"material": "Au(111) on YVO₄(100) (zircon structure)", "family": "metal films on oxides and halides", "design": {"metal": "Au(111)", "substrate": "YVO4(100)"}, "interface": "Au(111) on YVO₄(100) (zircon structure)", "metal_structure": "fcc", "model": "A clean film on a clean face, at 0 K. It is strained to a common cell with at least six of its atoms to a layer, and never to a smaller one or a multiple of that, even where the two lattices match, so it usually meets the face at many different sites. The work of adhesion is the work to part them, or twice the metal's surface energy if that is less. The contact angle follows from it by the Young–Dupré equation.", "method": "r²SCAN+rVV10 with PAW at 450 eV, in the DFT code. The learned potential PET-MAD searched for the face's reconstruction and the film's placing, and DFT relaxed the lowest that it found, with the ceramic's lower half held and the film's outer layers rigid. There is no dipole correction. Each material's crystal and surface energy, and an insulator's band edges, were calculated once beforehand, and aren't among this design's timed runs.", "check_against_measurements": {"summary": "The work of adhesion was compared with published wetting, mostly read at second hand (Harding 1970, Ogino 1973, Li 1992, Gladkikh 2015, and others). Nearly all is of liquid drops, whose works were divided by 0.78, the median ratio of the liquids' measured tensions to the calculated surface energies. On 46 pairs, changes were 0.73 J/m² off, against 0.84 for predicting none, but changes of substrate alone were no better than predicting none, and Fe, Co and Ni on silica came out about 1 J/m² too low. So the least change is supported only for a change of metal. A single contact angle, fitted to all pairs, does better, at 0.60. Pairs that reacted in the laboratory were left out, though some are allowed here, such as Ti on MgO. The angle was not scored, and the height and the barrier are unchecked. Three pairs that were found later, on Y₂O₃ and BaTiO₃, were missed by 0.4 to 0.6 J/m², and leave those figures nearly as they are. Only 16 of the listed crystals were compared, so the rest are unchecked, as are films of Sb, Bi and compounds.", "properties": {"work of adhesion": {"bar": "missed, with an error in a change of 0.73 J/m² where at most 0.45 was allowed, and 73% of signs right where 80% were needed", "least_change_taken_as_resolved": "0.8 J/m²"}}, "failed": {"a work of adhesion's change between two substrates": "an error in a change of 0.68 J/m², against a bar of 0.45 and 0.60 for predicting no change"}}, "warnings": ["To fit the cell, the film is strained by over 7% in one direction, far more than a thick film would hold. The work to part is that strained film's, while the metal's surface energy, which sets the contact angle and caps the work of adhesion, is the unstrained one.", "A barrier below about 1 eV may be no barrier at all, since r²SCAN's Fermi level stops near its own conduction edge, which lies up to 0.8 eV below HSE06's.", "There is no Hubbard U, and no spin unless the metal is a magnet, so electrons that pass to the oxide's cations are poorly described."], "work_of_adhesion_J_per_m2": 0.57, "work_to_part_J_per_m2": 0.57, "work_to_part_before_sides_relax_J_per_m2": 0.63, "work_to_part_by_PET_MAD_J_per_m2": 0.19, "given_back_as_sides_relax_J_per_m2": {"film": 0.02, "ceramic": 0.04}, "contact_angle_degrees": 122, "metal_surface_energy_J_per_m2": 1.22, "ceramic_surface_energy_mean_of_both_faces_J_per_m2": 0.79, "first_layer_above_highest_ceramic_atom_angstrom": 2.25, "first_layer_to_nearest_ceramic_atom": {"Au–O": {"least_angstrom": 2.37, "mean_angstrom": 3.04, "film_atoms": 12, "film_atoms_near_the_least": 3, "near_means_within_angstrom": 0.35}, "Au–Y": {"least_angstrom": 3.5, "mean_angstrom": 4.01, "film_atoms": 12, "film_atoms_near_the_least": 5, "near_means_within_angstrom": 0.35}, "Au–V": {"least_angstrom": 3.62, "mean_angstrom": 4.02, "film_atoms": 12, "film_atoms_near_the_least": 6, "near_means_within_angstrom": 0.35}}, "in_the_top_angstrom_of_a_cell_of_the_bare_face": "2 O", "area_angstrom2": 89.1, "film_principal_strains": [0.0816, -0.0568], "angle_as_laid_between_film_shortest_in_plane_bond_and_face_shortest_repeat_degrees": 0.0, "k_mesh": [4, 2, 1], "electron_barrier_with_HSE06_edges_eV": 0.75, "ceramic_HSE06_gap_on_its_mesh_eV": 4.5, "barrier_range_over_the_middle_atoms_eV": 0.15, "barrier_definition": "The bulk's HSE06 conduction edge, lined up on the electrostatic potential at the slab's middle atoms, less the slab's r²SCAN+rVV10 Fermi level. The range is the span of those atoms' line-ups. That span is between single sites of a thin, relaxed slab, and isn't the mean's error. In 173 test designs the innermost atoms alone moved the mean by at most about 0.25 eV.", "bulk_HSE06_and_r2SCAN_edges_seconds_on_16_CPUs": 278, "crystals": ["YVO₄ is indexed in I41/amd, with a = 7.105 Å, c = 6.272 Å, as DFT relaxed it. It started from the Crystallography Open Database's entry 9009764, which PET-MAD relaxed first."], "structure_relaxed_by_PET_MAD": {"cell_angstrom": [[6.272, 0.0, 0.0], [0.0, 14.209, 0.0], [0.0, 0.0, 30.089]], "elements": ["O", "O", "O", "O", "Y", "Y", "Y", "Y", "V", "V", "O", "O", "V", "V", "O", "O", "O", "O", "O", "O", "O", "O", "O", "O", "O", "O", "O", "O", "Y", "Y", "Y", "Y", "V", "V", "V", "V", "O", "O", "O", "O", "O", "O", "O", "O", "O", "O", "O", "O", "O", "O", "O", "O", "Y", "Y", "Y", "Y", "V", "V", "V", "V", "O", "O", "O", "O", "O", "O", "O", "O", "O", "O", "O", "O", "Au", "Au", "Au", "Au", "Au", "Au", "Au", "Au", "Au", "Au", "Au", "Au", "Au", "Au", "Au", "Au", "Au", "Au", "Au", "Au", "Au", "Au", "Au", "Au", "Au", "Au", "Au", "Au", "Au", "Au", "Au", "Au", "Au", "Au", "Au", "Au", "Au", "Au", "Au", "Au", "Au", "Au", "Au", "Au", "Au", "Au", "Au", "Au"], "positions_angstrom": [[4.305, 0.005, 5.5], [4.305, 7.109, 5.5], [3.535, 3.553, 5.5], [3.535, 10.658, 5.5], [1.607, 3.552, 6.821], [1.607, 10.657, 6.821], [6.233, 0.001, 6.82], [6.233, 7.105, 6.82], [3.151, 0.001, 6.69], [3.151, 7.105, 6.69], [2.008, 5.805, 6.63], [2.008, 12.909, 6.63], [4.69, 3.554, 6.689], [4.69, 10.659, 6.689], [2.007, 1.301, 6.636], [2.007, 8.405, 6.636], [5.834, 2.254, 6.631], [5.834, 9.358, 6.631], [5.833, 4.854, 6.63], [5.833, 11.959, 6.63], [4.208, 14.206, 8.069], [4.208, 7.101, 8.069], [3.634, 3.553, 8.068], [3.634, 10.658, 8.068], [0.472, 14.209, 9.008], [0.472, 7.104, 9.008], [1.096, 3.552, 9.008], [1.096, 10.657, 9.008], [4.704, 0.0, 10.316], [4.704, 7.105, 10.316], [3.136, 3.552, 10.316], [3.136, 10.657, 10.316], [0.0, 3.552, 10.316], [0.0, 10.657, 10.316], [1.568, 0.0, 10.316], [1.568, 7.105, 10.316], [5.182, 4.863, 10.316], [5.182, 11.968, 10.316], [2.658, 5.794, 10.316], [2.658, 12.898, 10.316], [5.182, 2.241, 10.316], [5.182, 9.346, 10.316], [2.658, 1.311, 10.316], [2.658, 8.416, 10.316], [1.097, 3.552, 11.636], [1.094, 10.656, 11.643], [0.47, 0.001, 11.638], [0.472, 7.11, 11.64], [3.63, 3.557, 12.571], [3.626, 10.656, 12.588], [4.209, 14.212, 12.58], [4.211, 7.127, 12.588], [1.58, 3.56, 13.819], [1.577, 10.668, 13.839], [6.256, 14.228, 13.828], [6.257, 7.107, 13.835], [3.144, 14.22, 13.928], [3.143, 7.112, 13.932], [4.69, 3.564, 13.921], [4.697, 10.669, 13.927], [2.015, 1.313, 13.954], [2.018, 8.422, 13.987], [5.82, 2.261, 13.972], [5.817, 9.362, 13.984], [2.015, 5.812, 13.948], [2.017, 12.913, 13.975], [5.819, 4.869, 13.958], [5.817, 11.974, 13.956], [4.291, 0.031, 15.164], [4.285, 7.079, 15.178], [3.536, 3.568, 15.147], [3.549, 10.685, 15.173], [5.458, 3.712, 17.48], [8.47, 3.717, 17.473], [6.966, 6.082, 17.413], [5.464, 8.463, 17.494], [10.099, 6.087, 17.507], [8.464, 8.445, 17.474], [6.973, 10.821, 17.4], [5.453, 13.179, 17.491], [10.097, 10.813, 17.501], [8.476, 13.195, 17.482], [6.967, 1.343, 17.427], [10.097, 1.351, 17.524], [5.399, 2.026, 19.857], [8.536, 2.025, 19.856], [6.972, 4.398, 19.868], [5.408, 6.762, 19.861], [10.105, 4.398, 19.825], [8.531, 6.762, 19.858], [6.964, 9.142, 19.879], [5.386, 11.49, 19.837], [10.096, 9.123, 19.829], [8.531, 11.494, 19.848], [6.96, 13.87, 19.88], [10.097, 13.855, 19.849], [5.399, 0.37, 22.221], [8.535, 0.37, 22.221], [6.967, 2.738, 22.221], [5.399, 5.106, 22.221], [10.103, 2.738, 22.221], [8.535, 5.106, 22.221], [6.967, 7.474, 22.221], [5.399, 9.843, 22.221], [10.103, 7.474, 22.221], [8.535, 9.843, 22.221], [6.967, 12.211, 22.221], [10.103, 12.211, 22.221], [5.399, 3.527, 24.589], [8.535, 3.527, 24.589], [6.967, 5.896, 24.589], [5.399, 8.264, 24.589], [10.103, 5.896, 24.589], [8.535, 8.264, 24.589], [6.967, 10.632, 24.589], [5.399, 13.0, 24.589], [10.103, 10.632, 24.589], [8.535, 13.0, 24.589], [6.967, 1.159, 24.589], [10.103, 1.159, 24.589]]}, "structure_relaxed_by_DFT": {"cell_angstrom": [[6.272, 0.0, 0.0], [0.0, 14.209, 0.0], [0.0, 0.0, 30.089]], "elements": ["O", "O", "O", "O", "Y", "Y", "Y", "Y", "V", "V", "O", "O", "V", "V", "O", "O", "O", "O", "O", "O", "O", "O", "O", "O", "O", "O", "O", "O", "Y", "Y", "Y", "Y", "V", "V", "V", "V", "O", "O", "O", "O", "O", "O", "O", "O", "O", "O", "O", "O", "O", "O", "O", "O", "Y", "Y", "Y", "Y", "V", "V", "V", "V", "O", "O", "O", "O", "O", "O", "O", "O", "O", "O", "O", "O", "Au", "Au", "Au", "Au", "Au", "Au", "Au", "Au", "Au", "Au", "Au", "Au", "Au", "Au", "Au", "Au", "Au", "Au", "Au", "Au", "Au", "Au", "Au", "Au", "Au", "Au", "Au", "Au", "Au", "Au", "Au", "Au", "Au", "Au", "Au", "Au", "Au", "Au", "Au", "Au", "Au", "Au", "Au", "Au", "Au", "Au", "Au", "Au"], "positions_angstrom": [[4.305, 0.005, 5.5], [4.305, 7.109, 5.5], [3.535, 3.553, 5.5], [3.535, 10.658, 5.5], [1.607, 3.552, 6.821], [1.607, 10.657, 6.821], [6.233, 0.001, 6.82], [6.233, 7.105, 6.82], [3.151, 0.001, 6.69], [3.151, 7.105, 6.69], [2.008, 5.805, 6.63], [2.008, 12.909, 6.63], [4.69, 3.554, 6.689], [4.69, 10.659, 6.689], [2.007, 1.301, 6.636], [2.007, 8.405, 6.636], [5.834, 2.254, 6.631], [5.834, 9.358, 6.631], [5.833, 4.854, 6.63], [5.833, 11.959, 6.63], [4.208, 14.206, 8.069], [4.208, 7.101, 8.069], [3.634, 3.553, 8.068], [3.634, 10.658, 8.068], [0.472, 14.209, 9.008], [0.472, 7.104, 9.008], [1.096, 3.552, 9.008], [1.096, 10.657, 9.008], [4.704, 0.0, 10.316], [4.704, 7.105, 10.316], [3.136, 3.552, 10.316], [3.136, 10.657, 10.316], [0.0, 3.552, 10.316], [0.0, 10.657, 10.316], [1.568, 0.0, 10.316], [1.568, 7.105, 10.316], [5.182, 4.863, 10.316], [5.182, 11.968, 10.316], [2.658, 5.794, 10.316], [2.658, 12.898, 10.316], [5.182, 2.241, 10.316], [5.182, 9.346, 10.316], [2.658, 1.311, 10.316], [2.658, 8.416, 10.316], [1.087, 3.551, 11.634], [1.082, 10.655, 11.641], [0.483, 0.001, 11.637], [0.484, 7.107, 11.639], [3.618, 3.55, 12.54], [3.617, 10.65, 12.549], [4.219, 14.204, 12.547], [4.22, 7.122, 12.551], [1.572, 3.55, 13.847], [1.574, 10.659, 13.873], [6.266, 14.216, 13.855], [6.263, 7.098, 13.863], [3.149, 14.212, 13.89], [3.142, 7.099, 13.888], [4.688, 3.553, 13.884], [4.698, 10.659, 13.882], [2.022, 1.31, 13.924], [2.024, 8.413, 13.964], [5.814, 2.246, 13.929], [5.812, 9.345, 13.943], [2.017, 5.795, 13.904], [2.025, 12.902, 13.947], [5.814, 4.859, 13.921], [5.818, 11.968, 13.917], [4.284, 0.021, 15.125], [4.269, 7.054, 15.134], [3.552, 3.557, 15.116], [3.569, 10.678, 15.128], [5.489, 3.819, 17.407], [8.454, 3.822, 17.38], [6.975, 6.19, 17.266], [5.484, 8.57, 17.419], [10.104, 6.195, 17.457], [8.455, 8.554, 17.399], [6.979, 10.917, 17.256], [5.482, 13.283, 17.403], [10.1, 10.934, 17.469], [8.46, 13.292, 17.401], [6.978, 1.438, 17.281], [10.103, 1.464, 17.478], [5.415, 2.051, 19.734], [8.522, 2.05, 19.734], [6.979, 4.436, 19.756], [5.422, 6.78, 19.732], [10.103, 4.409, 19.692], [8.523, 6.786, 19.731], [6.97, 9.176, 19.769], [5.406, 11.517, 19.721], [10.102, 9.131, 19.705], [8.521, 11.521, 19.734], [6.962, 13.907, 19.762], [10.102, 13.87, 19.71], [5.397, 0.305, 22.044], [8.533, 0.305, 22.044], [6.965, 2.673, 22.044], [5.397, 5.042, 22.044], [10.101, 2.673, 22.044], [8.533, 5.042, 22.044], [6.965, 7.41, 22.044], [5.397, 9.778, 22.044], [10.101, 7.41, 22.044], [8.533, 9.778, 22.044], [6.965, 12.146, 22.044], [10.101, 12.146, 22.044], [5.397, 3.463, 24.412], [8.533, 3.463, 24.412], [6.965, 5.831, 24.412], [5.397, 8.199, 24.412], [10.101, 5.831, 24.412], [8.533, 8.199, 24.412], [6.965, 10.567, 24.412], [5.397, 12.936, 24.412], [10.101, 10.567, 24.412], [8.533, 12.936, 24.412], [6.965, 1.094, 24.412], [10.101, 1.094, 24.412]]}, "run_times": ["search of a film's placings with PET-MAD (120 atoms): 60 s on 16 vCPUs (AMD EPYC).", "r²SCAN+rVV10 relaxation of a slab, 5 runs (48 to 120 atoms): 58 to 336 s each on 16 vCPUs (AMD EPYC, Intel Xeon).", "r²SCAN+rVV10 levels of a slab (120 atoms): 112 s on 16 vCPUs (AMD EPYC)."]}